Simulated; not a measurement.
{"series": "added X (10.7 per nm², or 3/4 for each (1×1) cell of the unreconstructed face), on bare Mo(110)", "what_changes": "the halogen X", "about": "These values are gathered from the members' own records, and the series may have further members that aren't given here. A pair of members is compared in the methods that have both. The methods disagree on it if two put it in opposite orders, each by more than any stated margin, and it's otherwise too close to tell if one is within that margin. Signs are counted likewise. A percentage is null where the mean size is within the margin. Agreement between methods doesn't show that they're right.", "quantities": [{"quantity": "the mean energy of 1/2 X₂(g) → X(surface), in eV", "methods_and_checks": ["r²SCAN+rVV10, on the lowest structures that a search on learned potentials and DFT's relaxations found. A mean or a change counts from the starting surface. RPBE and rev-vdW-DF2 are single points on the r²SCAN+rVV10 structures and lattice, and of those only rev-vdW-DF2 has dispersion. The cell keeps the untreated lattice, so a modified layer can be strained. Energies have no zero-point, thermal or spin–orbit terms, and none is a barrier. Against measurements, r²SCAN+rVV10 overbound atoms on metals by a mean 12% of their bonds (28% for halogens), where RPBE erred by 5%, and its shifts of levels were off by 38%. Both missed our marks."], "members": [{"member": "F", "note": "The added atoms lie on the surface, and break none of its back bonds.", "r²SCAN+rVV10": -4.31, "RPBE": -3.64, "rev-vdW-DF2": -4.02}, {"member": "Cl", "note": "The added atoms lie on the surface, and break none of its back bonds.", "r²SCAN+rVV10": -2.72, "RPBE": -1.93, "rev-vdW-DF2": -2.5}, {"member": "Br", "note": "The added atoms lie on the surface, and break none of its back bonds.", "r²SCAN+rVV10": -2.21, "RPBE": -1.38, "rev-vdW-DF2": -2.01}], "agreement": {"margin": 0.03, "all methods": {"on_each_member's_sign": {"agree": 3, "disagree": 0}, "on_each_pair's_order": {"agree": 3, "disagree": 0}}, "RPBE against r²SCAN+rVV10": {"on_each_member's_sign": {"agree": 3, "disagree": 0}, "on_each_pair's_order": {"agree": 3, "disagree": 0}, "mean_difference": 0.763, "mean_absolute_difference_as_percent_of_the_mean_size": 24.8, "mean_absolute_difference_in_changes_between_members_as_percent_of_their_mean_size": 7.6}, "rev-vdW-DF2 against r²SCAN+rVV10": {"on_each_member's_sign": {"agree": 3, "disagree": 0}, "on_each_pair's_order": {"agree": 3, "disagree": 0}, "mean_difference": 0.237, "mean_absolute_difference_as_percent_of_the_mean_size": 7.7, "mean_absolute_difference_in_changes_between_members_as_percent_of_their_mean_size": 4.3}}}, {"quantity": "the change of the work function, in eV", "methods_and_checks": ["r²SCAN+rVV10, on the lowest structures that a search on learned potentials and DFT's relaxations found. A mean or a change counts from the starting surface. RPBE and rev-vdW-DF2 are single points on the r²SCAN+rVV10 structures and lattice, and of those only rev-vdW-DF2 has dispersion. The cell keeps the untreated lattice, so a modified layer can be strained. Energies have no zero-point, thermal or spin–orbit terms, and none is a barrier. Against measurements, r²SCAN+rVV10 overbound atoms on metals by a mean 12% of their bonds (28% for halogens), where RPBE erred by 5%, and its shifts of levels were off by 38%. Both missed our marks."], "members": [{"member": "F", "r²SCAN+rVV10": 1.27, "RPBE": 1.24, "rev-vdW-DF2": 1.23}, {"member": "Cl", "r²SCAN+rVV10": 0.68, "RPBE": 0.68, "rev-vdW-DF2": 0.6}, {"member": "Br", "r²SCAN+rVV10": 0.48, "RPBE": 0.43, "rev-vdW-DF2": 0.35}], "agreement": {"margin": 0.03, "all methods": {"on_each_member's_sign": {"agree": 3, "disagree": 0}, "on_each_pair's_order": {"agree": 3, "disagree": 0}}, "RPBE against r²SCAN+rVV10": {"on_each_member's_sign": {"agree": 3, "disagree": 0}, "on_each_pair's_order": {"agree": 3, "disagree": 0}, "mean_difference": -0.0267, "mean_absolute_difference_as_percent_of_the_mean_size": 3.3, "mean_absolute_difference_in_changes_between_members_as_percent_of_their_mean_size": 6.3}, "rev-vdW-DF2 against r²SCAN+rVV10": {"on_each_member's_sign": {"agree": 3, "disagree": 0}, "on_each_pair's_order": {"agree": 3, "disagree": 0}, "mean_difference": -0.0833, "mean_absolute_difference_as_percent_of_the_mean_size": 10.3, "mean_absolute_difference_in_changes_between_members_as_percent_of_their_mean_size": 11.4}}}, {"quantity": "the energy to take off MoX₄(g), in eV", "methods_and_checks": ["r²SCAN+rVV10. Each value is one local removal from the lowest structure that a search found, with ligands from within 5 Å. What stays behind was only relaxed, so a value is an upper bound, and can jump by several eV between members with the atom that was within reach and how well its hole heals. All the methods share those structures, so their agreement doesn't make such a jump a trend in etching. None has been checked against a measurement. RPBE and rev-vdW-DF2 are single points on the r²SCAN+rVV10 structures and lattice, and of those only rev-vdW-DF2 has dispersion. The cell keeps the untreated lattice, so a modified layer can be strained. Energies have no zero-point, thermal or spin–orbit terms, and none is a barrier."], "members": [{"member": "F", "note": "Bonds cut: 9 Mo–F and 6 Mo–Mo. It had 1 of its 4 ligands, but by the net change it left 1 of those behind, and took 4 from other atoms.", "r²SCAN+rVV10": 6.54, "RPBE": 4.23, "rev-vdW-DF2": 6.17}, {"member": "Cl", "note": "Bonds cut: 6 Mo–Mo and 5 Mo–Cl. It had 1 of its 4 ligands, and took 3 from other atoms.", "r²SCAN+rVV10": 4.86, "RPBE": 1.63, "rev-vdW-DF2": 4.85}, {"member": "Br", "note": "Bonds cut: 5 Mo–Br and 6 Mo–Mo. It had 1 of its 4 ligands, and took 3 from other atoms.", "r²SCAN+rVV10": 2.84, "RPBE": -0.54, "rev-vdW-DF2": 2.98}], "agreement": {"margin": 0.03, "all methods": {"on_each_member's_sign": {"agree": 2, "disagree": 1}, "on_each_pair's_order": {"agree": 3, "disagree": 0}}, "RPBE against r²SCAN+rVV10": {"on_each_member's_sign": {"agree": 2, "disagree": 1}, "on_each_pair's_order": {"agree": 3, "disagree": 0}, "mean_difference": -2.97, "mean_absolute_difference_as_percent_of_the_mean_size": 62.6, "mean_absolute_difference_in_changes_between_members_as_percent_of_their_mean_size": 28.9}, "rev-vdW-DF2 against r²SCAN+rVV10": {"on_each_member's_sign": {"agree": 3, "disagree": 0}, "on_each_pair's_order": {"agree": 3, "disagree": 0}, "mean_difference": -0.08, "mean_absolute_difference_as_percent_of_the_mean_size": 3.7, "mean_absolute_difference_in_changes_between_members_as_percent_of_their_mean_size": 13.8}}}, {"quantity": "the energy to take off MoX(g), in eV", "methods_and_checks": ["r²SCAN+rVV10. Each value is one local removal from the lowest structure that a search found, with ligands from within 5 Å. What stays behind was only relaxed, so a value is an upper bound, and can jump by several eV between members with the atom that was within reach and how well its hole heals. All the methods share those structures, so their agreement doesn't make such a jump a trend in etching. None has been checked against a measurement. RPBE and rev-vdW-DF2 are single points on the r²SCAN+rVV10 structures and lattice, and of those only rev-vdW-DF2 has dispersion. The cell keeps the untreated lattice, so a modified layer can be strained. Energies have no zero-point, thermal or spin–orbit terms, and none is a barrier."], "members": [{"member": "Cl", "note": "Bonds cut: 6 Mo–Mo and 3 Mo–Cl. It had 1 of its 1 ligand, but by the net change it left 1 of those behind, and took 1 from other atoms.", "r²SCAN+rVV10": 4.86, "RPBE": 3.81, "rev-vdW-DF2": 5.63}, {"member": "Br", "note": "Bonds cut: 6 Mo–Mo. It had 1 of its 1 ligand already. With the rest in its lowest known form it would be 4.50 eV in r²SCAN+rVV10.", "r²SCAN+rVV10": 5.59, "RPBE": 4.26, "rev-vdW-DF2": 6.27}], "agreement": {"margin": 0.03, "all methods": {"on_each_member's_sign": {"agree": 2, "disagree": 0}, "on_each_pair's_order": {"agree": 1, "disagree": 0}}, "RPBE against r²SCAN+rVV10": {"on_each_member's_sign": {"agree": 2, "disagree": 0}, "on_each_pair's_order": {"agree": 1, "disagree": 0}, "mean_difference": -1.19, "mean_absolute_difference_as_percent_of_the_mean_size": 22.8, "mean_absolute_difference_in_changes_between_members_as_percent_of_their_mean_size": 38.4}, "rev-vdW-DF2 against r²SCAN+rVV10": {"on_each_member's_sign": {"agree": 2, "disagree": 0}, "on_each_pair's_order": {"agree": 1, "disagree": 0}, "mean_difference": 0.725, "mean_absolute_difference_as_percent_of_the_mean_size": 13.9, "mean_absolute_difference_in_changes_between_members_as_percent_of_their_mean_size": 12.3}}}, {"quantity": "the energy to take off MoX₅(g), in eV", "methods_and_checks": ["r²SCAN+rVV10. Each value is one local removal from the lowest structure that a search found, with ligands from within 5 Å. What stays behind was only relaxed, so a value is an upper bound, and can jump by several eV between members with the atom that was within reach and how well its hole heals. All the methods share those structures, so their agreement doesn't make such a jump a trend in etching. None has been checked against a measurement. RPBE and rev-vdW-DF2 are single points on the r²SCAN+rVV10 structures and lattice, and of those only rev-vdW-DF2 has dispersion. The cell keeps the untreated lattice, so a modified layer can be strained. Energies have no zero-point, thermal or spin–orbit terms, and none is a barrier."], "members": [{"member": "Cl", "note": "Bonds cut: 6 Mo–Mo and 8 Mo–Cl. It had 1 of its 5 ligands, and took 4 from other atoms. With the rest in its lowest known form it would be 6.79 eV in r²SCAN+rVV10.", "r²SCAN+rVV10": 7.59, "RPBE": 3.73, "rev-vdW-DF2": 7.11}, {"member": "Br", "note": "Bonds cut: 9 Mo–Br and 6 Mo–Mo. It had 2 of its 5 ligands, but by the net change it left 1 of those behind, and took 4 from other atoms. With the rest in its lowest known form it would be 4.95 eV in r²SCAN+rVV10.", "r²SCAN+rVV10": 5.23, "RPBE": 1.17, "rev-vdW-DF2": 4.91}], "agreement": {"margin": 0.03, "all methods": {"on_each_member's_sign": {"agree": 2, "disagree": 0}, "on_each_pair's_order": {"agree": 1, "disagree": 0}}, "RPBE against r²SCAN+rVV10": {"on_each_member's_sign": {"agree": 2, "disagree": 0}, "on_each_pair's_order": {"agree": 1, "disagree": 0}, "mean_difference": -3.96, "mean_absolute_difference_as_percent_of_the_mean_size": 61.8, "mean_absolute_difference_in_changes_between_members_as_percent_of_their_mean_size": 8.5}, "rev-vdW-DF2 against r²SCAN+rVV10": {"on_each_member's_sign": {"agree": 2, "disagree": 0}, "on_each_pair's_order": {"agree": 1, "disagree": 0}, "mean_difference": -0.4, "mean_absolute_difference_as_percent_of_the_mean_size": 6.2, "mean_absolute_difference_in_changes_between_members_as_percent_of_their_mean_size": 6.8}}}]}